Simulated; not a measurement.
{"formula": "TlUSbO6", "space_group": "Imma", "property": "Bader charges", "method": {"name": "r²SCAN, with Bader's analysis of the density", "program": "our DFT code", "known_error": "In our tests on over 100 crystals, our DFT code's and VASP's mean charges of an element differed by 0.01 e in the median, and by about 0.3 e at most, in perchlorates, where our DFT code's match a calculation with all the electrons."}, "notes": ["Sites are numbered by element in the order of the structure's list, and are given only where an element's atoms differ by 0.05 e or more.", "A Bader charge is not an oxidation state: in a salt it's usually smaller, and in an alloy it also counts how the atoms share the space.", "Our own script averages the atoms' charges, and gives any maximum of the density on a bond between two like atoms of a non-metal or metalloid to those atoms.", "The values leave out spin–orbit coupling.", "The remaining notes are on the crystal's structure and ground state.", "Where empty 5f levels set the gap, that in r²SCAN can be far narrower than a hybrid functional's, and we haven't tested it against measurement.", "With spin–orbit coupling a gap in r²SCAN is usually too narrow, so it needn't be nearer the real one than the gap without."], "structure": {"cell": {"a": 7.35, "b": 7.9, "c": 10.759}, "sites": [["Tl", "4e", 0, 0.25, 0.5582], ["U", "4a", 0, 0, 0], ["Sb", "4c", 0.25, 0.25, 0.25], ["O", "4e", 0, 0.25, 0.3157], ["O", "4e", 0, 0.25, 0.9344], ["O", "16j", 0.1982, 0.0729, 0.1242]], "relaxed_in": "r²SCAN", "starting_structure": "a calculated one from the Alexandria database"}, "values": {"mean_charges_e": {"Tl": 0.85, "U": 3.06, "Sb": 3.12, "O": -1.17}, "charges_of_unlike_sites_e": {"O1": -1.28, "O2": -1.08, "O3": -1.17}, "mean_basin_volumes_Å3": {"Tl": 35.5, "U": 14.2, "Sb": 8.9, "O": 15.8}}, "ground_state": {"method": "r²SCAN", "program": "our DFT code", "energy_above_hull_meV_per_atom": 12, "magnetic_order": "none"}, "run_times": {"this_property": ["Our DFT code, r²SCAN single point with Bader charges (18 atoms, 5×5×5 k-mesh): 46 s on 4 vCPUs (Intel Xeon)."]}}